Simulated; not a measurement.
{"formula": "GaAs", "space_group": "F-43m", "property": "barrier to an ion's migration", "of": {"ion": "Ga", "charge": 3, "mechanism": "interstitial", "path": "the easiest"}, "method": {"name": "r²SCAN in a supercell, on paths from nudged elastic bands in the learned potential PET-MAD", "program": "The DFT code, with UPET 0.3.1 and ASE 3.30 for the paths", "known_error": "For insulators' own interstitials we have compared only four barriers with measurements, and plain r²SCAN was 0.2 to 0.4 eV too low for F in three fluorites, and 0.06 for Ag in AgBr."}, "caution": "Some of these results are doubtful; see the notes after them.", "structure": {"cell": {"a": 5.666}, "sites": [["Ga", "4a", 0, 0, 0], ["As", "4c", 0.25, 0.25, 0.25]], "relaxed_in": "r²SCAN", "starting_structure": "a measured one from the Crystallography Open Database"}, "values": {"barrier_eV": null}, "ground_state": {"method": "r²SCAN", "program": "dft", "energy_above_hull_meV_per_atom": 0, "magnetic_order": "none"}, "notes_on_the_results": {"notes": ["No barrier is given, since with the charge of Ga as a simple ion, the supercell of one of the interstitial's forms has no gap left, so either that isn't its charge or the supercell is too small.", "The search ran in the learned potential PET-MAD, in a supercell of 54 atoms that repeats every 12.0 Å, with the crystal's lattice held. The interstitial is made by adding Ga³⁺, against a uniform background charge. A real interstitial may take a lower charge than that.", "As the potential relaxes it in this supercell, without DFT, the interstitial can rest in several forms. Form A is at (0.25, 0.25, 0.75), with 4 Ga at 2.59 Å and 6 As at 2.88 to 2.91 Å. Form B, which is 0.12 eV higher, is at (0.00, 0.00, 0.50), with 4 As at 2.53 Å and 6 Ga at 2.94 Å. In r²SCAN, form B is the lowest, and form A is 0.54 eV higher.", "Energies are counted from the interstitial's lowest form, and the potential's values, in the same supercell, are in brackets. Those, and the lengths of the hops, come from structures that the potential relaxed and DFT didn't. The interstitial's hop calculated in r²SCAN is one from form B to form A, of 2.44 Å along ⟨111⟩, with its saddle at 0.77 eV (0.76).", "The potential's own energies, on structures that it relaxed and DFT didn't, give 0.76 eV in this supercell. Taken as they stand, DFT's give a path in all three directions at 0.77 eV. That figure fails a check, so it may be far off, and doesn't count as a value.", "In the supercell the potential has 0.76 eV for the saddle that limits its own easiest path, and on the same structures, with no atom moved, a second potential, PET-OMat, has 1.02 eV.", "The remaining notes are on the crystal's structure and ground state.", "At its size, the gap in r²SCAN is typically 20 to 40% too narrow, by our tests, and can be under half the real one."]}, "run_times": {"this_property": ["The learned potential PET-MAD, relaxations and nudged elastic bands for an interstitial's hops (55 atoms, at least 1 path, minima and saddles relaxed again with 325 atoms): 93 s on 16 vCPUs (AMD EPYC).", "The learned potential PET-MAD, finite-difference Hessian to precondition DFT's steps, 3 runs (55 atoms): 49 to 52 s each on 4 vCPUs (AMD EPYC), summing to 2.5 min.", "r²SCAN single point, 6 runs (55 atoms, 4 k-points, charged cell): 26 s to 1.9 min each on 4 vCPUs, summing to 6.5 min.", "r²SCAN single point (55 atoms, 4 k-points, charged cell): 30 s on 16 vCPUs (Intel Xeon).", "Together these used 69 vCPU-minutes."]}}